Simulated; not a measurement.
{"material": "amorphous SiO₂/largely crystalline HfO₂ with an oxide layer of 75% Ce and 25% Sr", "family": "dipole layers between amorphous silica and largely crystalline hafnia", "design": {"dopant": "Sr", "codopant": "Ce", "share": 75}, "added_cations_1e14_per_cm2": {"Ce": 5.44, "Sr": 1.81}, "method": "Learned potentials made this structure. NEP89 quenched the two films, and PET-MAD relaxed them, and then, with every mass set to 25 u, melted the middle of the stack at 5000 K, held it at 3200 K for 4.5 ps, cooled it to 1400 K in 9 ps and then to 100 K, and relaxed it. r²SCAN at 500 eV (PAW, Γ point, dipole correction) then relaxed it for up to 12 steps, towards 0.12 eV/Å. Atoms tagged 0 stayed where the potentials put them, and those tagged 2 moved as one body. The undoped stacks' and crystalline oxides' values were calculated beforehand in the DFT code, with the same PAW files. A threshold shift is the vacuum step of a blank, which is the same stack with a layer of HfO₂, less this stack's.", "check_against_measurements": "This method missed its check: for six elements, differences between mean shifts were 0.32 V off, where 0.25 was allowed and predicting no change gives 0.44. That supports a large change's direction, and not its size. The other quantities are unchecked. No measured shift was compared for Ce. Measured with Sr alone, in other stacks: the most negative of five caps of unknown dose (Kirsch et al., Applied Physics Letters, 2008), whose shifts were 0.25 to 0.6 V in size (Sivasubramani et al., VLSI Symposium 2007).", "limits": "There is no silicon channel, gate metal or fixed charge, and the layer was put at the interface by hand. The potentials have no explicit long-range electrostatics. PET-MAD's energies favour large dipoles more than r²SCAN's do, so it probably exaggerates differences between layers. The slab's free faces can set its gap. The melt's height is fixed by an assumed volume for each oxide, which the added thickness mostly repeats.", "note": "This is one small glass. Its step scatters from glass to glass by 0.6 to 1.2 V, depending on the layer, so only the mean of many is a prediction. A state's shares are as the DFT code divides it among the atoms, and another division would give other shares.", "zero_of_the_shifts": "The blank only adds HfO₂ to HfO₂, which should shift nothing, yet its vacuum step lies 0.26 ± 0.05 V from that of the stack with no layer, for an unknown cause. So the zero of these shifts is unsure by about that much, and those from the blank were mostly more negative than the measured ones.", "threshold_shift_of_all_cells_V": {"mean": -0.599, "standard_error": 0.063, "cells": 122, "mean_from_the_stack_with_no_layer": -0.347}, "r2SCAN": {"vacuum_step_hafnia_less_silica_eV": -0.529, "slab_gap_eV": 1.105, "highest_filled_state_shares": {"O": 0.91, "Si": 0.02, "Hf": 0.0, "Ce": 0.05, "Sr": 0.01}, "lowest_empty_state_shares": {"O": 0.03, "Si": 0.0, "Hf": 0.0, "Ce": 0.97, "Sr": 0.0}, "threshold_shift_V": -1.377, "largest_force_left_eV_per_angstrom": 0.773, "dopants": {"Ce": {"effective_coordination_number": 4.65, "oxygen_bond_angstrom": 2.199, "share_of_its_oxygens_on_Si": 0.5, "share_of_its_oxygens_on_Hf": 0.46}, "Sr": {"effective_coordination_number": 5.09, "oxygen_bond_angstrom": 2.562, "share_of_its_oxygens_on_Si": 0.91, "share_of_its_oxygens_on_Hf": 0.27}}, "Si_O_Si_bridges": 40, "oxygens_on_one_Si": 17, "O_O_bonds": 0}, "structure_from_the_learned_potentials": {"cell_angstrom": [10.5, 10.5, 29.0], "elements": "O O O O O Si O Si O O O O Si O Si O Si O Si O O O O Si O Si Si Si O Si O O O Si O Si Si O Si Si O O Si O O Si O Si O O O O O O O Si Si O O O O Si O O O O O O Si O O Si O Hf O O O O Hf Hf O O Hf O O Hf O O Hf O Hf O O O O O Hf O Hf O O O O O O O Hf O O O Hf Hf Hf O O Hf O Hf Hf O O O Hf Hf Hf O O O O O O Hf Hf Hf O O Hf O O O O O O Hf O O O O O O O Ce Sr Ce Ce O O Ce O O O O O Sr Ce Ce", "tags": "0001011101010110011000000001011011100000001011011100110001011111101111011222212112112211212122221211222212212112211212122211112221121112111112121111111111111111111111", "positions_angstrom": [[1.98, 3.914, 7.79], [7.871, 2.614, 7.908], [5.545, 5.747, 6.412], [5.014, 7.842, 10.016], [4.013, 0.08, 5.832], [1.355, 1.253, 12.305], [3.908, 2.098, 9.886], [2.05, 5.704, 10.841], [9.98, 6.447, 5.03], [1.589, 5.459, 12.382], [4.756, 4.007, 8.179], [7.479, 3.169, 12.26], [0.583, 4.335, 8.519], [7.466, 1.272, 13.978], [7.61, 0.192, 10.824], [0.914, 9.46, 8.769], [7.845, 2.907, 6.293], [2.592, 1.725, 13.196], [2.952, 0.765, 9.705], [8.814, 4.104, 5.771], [8.344, 1.584, 5.457], [6.611, 7.559, 8.089], [1.002, 4.284, 5.376], [5.262, 9.753, 6.448], [1.362, 9.98, 6.255], [8.335, 0.04, 5.98], [10.143, 5.045, 5.87], [0.402, 5.743, 13.577], [5.351, 8.254, 5.824], [6.881, 7.579, 16.585], [0.098, 2.275, 12.356], [2.798, 0.661, 8.083], [3.198, 3.804, 15.157], [6.506, 1.984, 12.902], [0.553, 4.357, 14.458], [9.176, 7.733, 5.668], [5.084, 4.227, 6.61], [10.095, 8.07, 6.965], [2.203, 3.553, 6.202], [0.196, 9.522, 7.32], [6.27, 3.27, 6.042], [4.989, 9.603, 8.035], [7.165, 4.264, 11.084], [9.394, 0.018, 7.235], [8.478, 1.358, 10.074], [4.348, 3.65, 9.713], [2.123, 1.965, 5.897], [3.815, 8.334, 10.986], [1.852, 10.151, 20.052], [3.338, 4.709, 10.517], [6.756, 10.362, 6.319], [8.835, 9.25, 5.051], [4.382, 8.215, 12.483], [6.97, 9.683, 9.721], [10.26, 2.956, 8.692], [2.582, 0.539, 6.484], [6.294, 7.138, 6.541], [3.415, 9.844, 10.435], [7.734, 7.048, 5.861], [7.704, 7.674, 13.433], [8.322, 4.042, 9.999], [7.74, 6.093, 13.194], [8.591, 9.879, 11.767], [2.539, 7.282, 10.711], [1.638, 1.107, 10.633], [10.331, 5.324, 7.473], [5.698, 3.869, 10.572], [0.888, 5.235, 9.827], [8.758, 2.689, 9.22], [6.665, 8.843, 15.636], [3.7, 4.014, 5.793], [5.92, 8.693, 9.007], [5.316, 4.947, 20.051], [1.839, 7.374, 22.442], [5.336, 0.691, 23.97], [0.088, 1.005, 22.144], [5.335, 3.498, 23.908], [0.291, 5.152, 18.082], [8.839, 2.124, 22.437], [3.789, 1.827, 14.844], [0.071, 10.478, 18.264], [1.836, 0.692, 23.965], [3.601, 3.8, 19.866], [3.506, 5.198, 18.241], [5.34, 8.752, 23.916], [5.339, 7.375, 22.447], [3.428, 2.517, 18.386], [3.556, 10.411, 18.213], [3.589, 10.04, 23.542], [0.218, 7.661, 18.336], [0.09, 10.042, 23.54], [6.657, 7.978, 18.183], [3.588, 1.006, 22.15], [8.839, 5.939, 23.967], [5.334, 5.938, 23.97], [7.092, 8.783, 21.965], [1.891, 1.077, 18.545], [0.088, 6.258, 22.148], [8.927, 1.156, 18.686], [5.337, 7.648, 20.309], [1.837, 5.938, 23.963], [3.588, 6.258, 22.147], [1.835, 3.499, 23.903], [7.088, 6.259, 22.155], [2.344, 1.524, 16.319], [3.582, 3.528, 21.953], [0.086, 4.788, 23.532], [5.377, 10.186, 20.013], [0.088, 8.779, 21.962], [5.389, 2.462, 20.229], [0.164, 3.769, 19.825], [3.584, 4.788, 23.534], [5.337, 2.124, 22.441], [8.898, 2.39, 20.293], [0.685, 7.01, 14.455], [7.09, 10.041, 23.546], [7.304, 0.036, 18.235], [1.837, 2.123, 22.434], [7.089, 9.135, 19.827], [1.841, 8.75, 23.911], [8.837, 3.5, 23.906], [0.083, 3.529, 21.949], [1.882, 6.428, 18.747], [5.19, 6.415, 18.625], [0.101, 9.063, 19.814], [8.874, 10.202, 20.15], [7.086, 3.532, 21.955], [7.088, 1.009, 22.156], [8.84, 8.751, 23.919], [6.712, 5.275, 14.162], [1.826, 7.65, 20.35], [7.086, 4.789, 23.539], [7.119, 3.866, 19.85], [3.636, 9.099, 19.837], [8.765, 7.637, 20.078], [8.843, 0.692, 23.967], [9.067, 6.351, 18.44], [1.788, 2.345, 20.29], [3.518, 7.69, 18.384], [4.711, 0.037, 14.391], [1.833, 4.943, 20.154], [3.597, 8.782, 21.96], [5.349, 2.274, 16.268], [8.839, 7.378, 22.447], [7.153, 5.75, 11.677], [10.443, 1.972, 15.384], [5.178, 2.712, 13.425], [9.28, 5.454, 13.18], [0.855, 10.243, 12.694], [8.384, 6.957, 16.584], [7.31, 2.656, 18.236], [1.367, 3.452, 16.244], [9.83, 8.846, 14.185], [6.071, 9.336, 13.634], [0.189, 9.195, 10.828], [0.187, 2.487, 18.227], [6.34, 0.829, 11.696], [9.339, 2.826, 13.979], [7.098, 5.322, 18.337], [8.963, 4.902, 19.943], [10.366, 7.648, 11.826], [5.679, 6.443, 16.504], [8.482, 3.8, 15.858], [4.251, 5.027, 13.348], [6.634, 4.174, 16.239], [5.357, 1.222, 18.225]]}, "structure_after_r2SCAN": {"cell_angstrom": [10.5, 10.5, 29.0], "elements": "O O O O O Si O Si O O O O Si O Si O Si O Si O O O O Si O Si Si Si O Si O O O Si O Si Si O Si Si O O Si O O Si O Si O O O O O O O Si Si O O O O Si O O O O O O Si O O Si O Hf O O O O Hf Hf O O Hf O O Hf O O Hf O Hf O O O O O Hf O Hf O O O O O O O Hf O O O Hf Hf Hf O O Hf O Hf Hf O O O Hf Hf Hf O O O O O O Hf Hf Hf O O Hf O O O O O O Hf O O O O O O O Ce Sr Ce Ce O O Ce O O O O O Sr Ce Ce", "tags": "0001011101010110011000000001011011100000001011011100110001011111101111011222212112112211212122221211222212212112211212122211112221121112111112121111111111111111111111", "positions_angstrom": [[1.98, 3.914, 7.79], [7.871, 2.614, 7.908], [5.545, 5.747, 6.412], [5.124, 7.914, 10.092], [4.013, 0.08, 5.832], [1.436, 1.06, 12.373], [3.946, 2.08, 9.878], [2.156, 5.712, 10.768], [9.98, 6.447, 5.03], [1.783, 5.399, 12.295], [4.756, 4.007, 8.179], [7.559, 3.199, 12.221], [0.583, 4.335, 8.519], [7.53, 1.306, 13.948], [7.829, 0.1, 10.722], [0.914, 9.46, 8.769], [7.845, 2.907, 6.293], [2.625, 1.566, 13.323], [2.944, 0.778, 9.709], [8.814, 4.104, 5.771], [8.344, 1.584, 5.457], [6.611, 7.559, 8.089], [1.002, 4.284, 5.376], [5.262, 9.753, 6.448], [1.362, 9.98, 6.255], [8.335, 0.04, 5.98], [10.143, 5.045, 5.87], [0.397, 5.882, 13.281], [5.351, 8.254, 5.824], [7.573, 8.192, 16.51], [0.04, 1.853, 12.635], [2.798, 0.661, 8.083], [3.35, 4.045, 14.877], [6.623, 1.953, 12.794], [0.55, 4.334, 14.073], [9.176, 7.733, 5.668], [5.084, 4.227, 6.61], [10.095, 8.07, 6.965], [2.203, 3.553, 6.202], [0.196, 9.522, 7.32], [6.27, 3.27, 6.042], [4.989, 9.603, 8.035], [7.214, 4.291, 11.046], [9.394, 0.018, 7.235], [8.525, 1.415, 10.082], [4.406, 3.614, 9.693], [2.123, 1.965, 5.897], [3.893, 8.403, 11.016], [2.51, 10.805, 19.948], [3.433, 4.734, 10.419], [6.756, 10.362, 6.319], [8.835, 9.25, 5.051], [4.405, 8.354, 12.526], [7.076, 9.702, 9.604], [10.26, 2.956, 8.692], [2.582, 0.539, 6.484], [6.294, 7.138, 6.541], [3.428, 9.858, 10.406], [7.734, 7.048, 5.861], [7.706, 7.772, 13.348], [8.369, 4.096, 9.958], [7.695, 6.185, 13.087], [8.955, 9.71, 11.443], [2.627, 7.314, 10.664], [1.686, 1.142, 10.692], [10.331, 5.324, 7.473], [5.769, 3.817, 10.534], [0.945, 5.286, 9.784], [8.763, 2.714, 9.208], [7.496, 9.408, 15.47], [3.7, 4.014, 5.793], [5.965, 8.722, 8.995], [5.98, 5.594, 19.955], [2.512, 8.04, 22.304], [6.009, 1.356, 23.832], [0.761, 1.67, 22.005], [6.008, 4.164, 23.77], [0.913, 5.772, 17.948], [9.512, 2.789, 22.299], [3.974, 2.046, 14.822], [0.733, 11.109, 18.153], [2.509, 1.357, 23.827], [4.27, 4.42, 19.722], [4.242, 5.821, 18.093], [6.013, 9.417, 23.778], [6.012, 8.041, 22.308], [4.115, 3.127, 18.24], [4.182, 11.031, 18.071], [4.262, 10.705, 23.403], [0.879, 8.285, 18.215], [0.763, 10.707, 23.401], [7.373, 8.611, 18.084], [4.261, 1.671, 22.012], [9.512, 6.604, 23.829], [6.007, 6.603, 23.831], [7.765, 9.449, 21.826], [2.534, 1.732, 18.432], [0.761, 6.923, 22.01], [9.59, 1.8, 18.452], [6.01, 8.313, 20.186], [2.51, 6.603, 23.825], [4.261, 6.924, 22.009], [2.508, 4.164, 23.764], [7.761, 6.924, 22.016], [2.585, 2.032, 16.311], [4.255, 4.193, 21.814], [0.759, 5.453, 23.394], [6.033, 10.826, 19.859], [0.761, 9.444, 21.823], [6.038, 3.099, 20.098], [0.823, 4.437, 19.715], [4.257, 5.454, 23.396], [6.01, 2.789, 22.302], [9.525, 3.04, 20.098], [0.825, 6.815, 14.53], [7.762, 10.707, 23.408], [7.969, 0.656, 18.072], [2.51, 2.788, 22.296], [7.783, 9.819, 19.713], [2.514, 9.415, 23.773], [9.51, 4.165, 23.768], [0.756, 4.195, 21.811], [2.558, 7.065, 18.592], [5.874, 7.077, 18.564], [0.765, 9.714, 19.683], [9.542, 10.882, 19.991], [7.759, 4.198, 21.816], [7.761, 1.674, 22.018], [9.513, 9.416, 23.781], [6.554, 5.472, 14.028], [2.508, 8.288, 20.195], [7.759, 5.454, 23.4], [7.766, 4.492, 19.703], [4.275, 9.738, 19.702], [9.441, 8.3, 19.97], [9.516, 1.358, 23.829], [9.722, 6.98, 18.355], [2.47, 3.033, 20.166], [4.194, 8.319, 18.257], [4.837, 0.126, 14.697], [2.515, 5.608, 19.987], [4.27, 9.447, 21.822], [5.682, 2.738, 16.023], [9.512, 8.043, 22.309], [7.114, 5.8, 11.573], [10.328, 2.425, 15.841], [5.2, 2.598, 13.14], [9.195, 5.492, 13.104], [1.126, 9.94, 12.605], [9.078, 7.588, 16.462], [7.812, 3.292, 18.052], [1.477, 3.956, 16.004], [10.014, 8.734, 14.338], [6.131, 9.442, 13.794], [0.426, 8.842, 10.885], [0.854, 3.146, 18.157], [6.59, 0.653, 11.71], [9.331, 2.901, 14.08], [7.735, 5.966, 18.208], [9.609, 5.564, 19.832], [10.649, 7.23, 12.116], [6.314, 7.154, 16.367], [8.484, 4.375, 15.549], [4.359, 5.045, 13.007], [6.729, 4.729, 16.196], [5.996, 1.802, 18.111]]}, "run_times": ["melt and quench of 2 cells with the learned potential PET-MAD, 64 runs (166 atoms): 2,033 to 5,588 s each on 4 vCPUs (AMD EPYC, Intel Xeon).", "r²SCAN relaxation, 128 runs (166 atoms): 487 to 14,001 s each on 16 vCPUs (AMD EPYC, Intel Xeon).", "HSE06 single point, 4 runs (166 atoms): 531 to 1,068 s each on 16 vCPUs (AMD EPYC, Intel Xeon)."]}